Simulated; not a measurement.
{"formula": "LiYF4", "space_group": "I4_1/a", "property": "relaxed structure and formation energy", "method": {"name": "r²SCAN", "program": "dft", "known_error": "On oxides and halides in our tests, it missed measured formation enthalpies by 0.07 eV per atom and volumes by 1% on average. Its competing phases and elements may have used any of our builds. Put on one zero, their energies agreed within 0.13 meV per atom in nine of ten, but about one magnetic run in fifty ended in another state."}, "notes": ["A learned potential took the relaxation's first steps, and DFT finished it. No distortion of lower symmetry was looked for, except any that an order of spins or orbitals brings, so the crystal may be unstable against one.", "The hull is built from a list of measured and predicted phases of these elements, in the same method. Most of those were relaxed by a learned potential and then loosely by DFT, which in a few left the potential's cell as it was.", "In our tests the cohesive energies of 22 transition metals missed by 0.4 eV per atom on average, and a compound carries its elements' errors in proportion.", "The formation energy is relative to bcc Li, hcp Y (ferromagnetic in r²SCAN, unlike the real metal; the moments lower that metal by about 40 meV per Y atom) and F₂ molecules.", "The gap of a halide in r²SCAN is typically 25 to 35% too narrow, by our tests."], "values": {"formation_energy_eV_per_atom": -4.058, "energy_above_hull_meV_per_atom": 0, "cohesive_energy_eV_per_atom": 5.59, "band_gap_eV": 8.92, "gap_is_direct": false, "least_direct_gap_eV": 8.96, "density_g_per_cm3": 4.0, "volume_Å3_per_atom": 11.89, "magnetic_order": "none", "dimensions_of_bonding": 3, "is_polar": false, "nearest_neighbours_Å": {"Li–F": 1.89, "Y–F": 2.25}, "neighbours": {"Li": "4 F at 1.89 Å [LiF₄ tetrahedron, angles 102 to 125°]", "Y": "8 F (4 at 2.25 and 4 at 2.30 Å) [YF₈ triangular dodecahedron]", "F": "1 Li at 1.89 Å and 2 Y at 2.25 and 2.30 Å"}, "shortest_distances_of_other_pairs_Å": {"Li–Y": 3.65, "Li–Li": 3.72, "Y–Y": 3.72}, "lowest_mixture_of_other_formulas": [{"formula": "YF3", "space_group": "Pnma", "share_of_atoms": 0.667, "formation_energy_eV_per_atom": -4.486, "structure_is_from": "the Materials Project"}, {"formula": "LiF", "space_group": "Fm-3m", "share_of_atoms": 0.333, "formation_energy_eV_per_atom": -3.171, "structure_is_from": "the Materials Project"}], "energy_above_that_mixture_meV_per_atom": -10}, "measured": ["Measured at an unlisted temperature: a = 5.164 Å and c = 10.741 Å (Garcia and Ryan, Acta Crystallographica C, 1993; COD 2001129). The relaxed volume is 0.3% smaller. In the measured cell, the relaxed fractional coordinates put every atom within 0.01 Å of its measured place.", "The measured bulk modulus is 81 GPa, from the elastic constants (assessed by Minisini et al., arXiv:cond-mat/0505300, 2005).", "The measured isotropic Poisson's ratio is 0.31, by Voigt's average, from the elastic constants (assessed by Minisini et al., arXiv:cond-mat/0505300, 2005).", "The measured pressure of the first change of structure is 11 GPa, to the monoclinic fergusonite type (C2/c), by x-ray diffraction, on a powder (quoted by Errandonea et al., arXiv:cond-mat/0306193, 2003).", "The measured melting point is 1103 K, by differential thermal analysis (quoted by dos Santos et al., arXiv:1106.2964, 2011).", "The measured heat of fusion is 10.59 kJ per mole of atoms, by differential scanning calorimetry (dos Santos et al., arXiv:1106.2964, 2011).", "The measured Stokes shift of dilute Ce³⁺ in this crystal is 0.19 eV (assessed by Dorenbos, Journal of Materials Chemistry C, 2023).", "The measured elastic constants are C₁₁ = 121 GPa, C₁₂ = 60.9 GPa, C₁₃ = 52.6 GPa, C₃₃ = 156 GPa, C₄₄ = 40.6 GPa and C₆₆ = 17.7 GPa (quoted by Minisini et al., arXiv:cond-mat/0505300, 2005).", "Measured: band gap 10.0 eV (scheelite).", "Measured: band gap 10.3 eV (scheelite, single crystal).", "Measured: band gap 10.48 eV.", "Measured: density 3.99 g/cm³ (scheelite, 300 K).", "Measured: density 3.99 g/cm³ (scheelite).", "Measured: optical gap 10.7 eV (single crystal, reflection spectra).", "Measured: optical gap 10.5 eV (host band transition energy).", "Measured: volume 11.93 Å³/atom (diffraction)."], "structure": {"origin_choice": 2, "cell": {"a": 5.158, "c": 10.73}, "sites": [["Li", "4a", 0, 0.25, 0.125], ["Y", "4b", 0, 0.25, 0.625], ["F", "16f", 0.1638, 0.0305, 0.794]], "relaxed_in": "r²SCAN", "before_relaxation": {"source": "a calculated one from the Materials Project", "space_group": "C2/c", "cell": {"a": 7.371, "b": 10.865, "c": 5.23, "beta": 134.37}, "sites": [["Li", "4e", 0, 0.1204, 0.25], ["Y", "4e", 0, 0.6258, 0.25], ["F", "8f", 0.1639, 0.2063, 0.1329], ["F", "8f", 0.2185, 0.4574, 0.2976]]}}, "notes_on_the_results": {"notes": ["The crystal's relaxation began in space group C2/c with 12 atoms in the primitive cell, and ended within 0.03 Å of the higher symmetry of space group I4_1/a.", "Through its 4 F, Li shares corners with 8 Y. Through its 8 F, Y shares edges with 4 Y, and corners with 8 Li.", "Learned potentials relaxed some other structures of this formula and put them higher, and DFT didn't calculate them, so one may still be lower. The nearest is in space group P2/c, and is estimated to lie about 20 meV per atom higher.", "The relaxed crystal is itself among the listed phases, one from the Materials Project, and the Materials Project or the COD lists a sample in its space group.", "No moments survive from a start with parallel spins.", "The band gap is indirect, from the zone-boundary point k = (0, 0, 1) to Γ. The least direct gap lies at Γ. Here k is in the reciprocal axes of the conventional cell."]}, "run_times": {"relaxation_and_ground_state": ["The learned potential PET-MAD, first guess at the structure, which DFT may not use (12 atoms): 14 s on 4 vCPUs (Intel Xeon).", "r²SCAN single point (12 atoms, 75 k-points, spin-polarised): 8 s on 4 vCPUs (AMD EPYC).", "r²SCAN relaxation (12 atoms, 75 k-points, 6 steps): 13 s on 4 vCPUs (AMD EPYC).", "r²SCAN relaxation (12 atoms, 245 k-points, 2 steps): 9 s on 16 vCPUs (AMD EPYC).", "r²SCAN single point with band energies (12 atoms, 75 k-points, bands at 136 k-points): 8 s on 16 vCPUs (AMD EPYC).", "r²SCAN single point with band energies (12 atoms, 75 k-points, bands at 10 k-points): 6 s on 4 vCPUs (AMD EPYC).", "Together these used 7.3 vCPU-minutes."]}}